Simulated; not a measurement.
{"formula": "Rb3FeS3", "space_group": "P2_1/c", "property": "orbital make-up of the electronic states", "method": {"name": "r²SCAN+rVV10, with Löwdin's projections of the states", "program": "our DFT code", "known_error": "In our tests on 61 crystals, our DFT code and VASP agreed within 0.05 eV on a centre and 1 point on a share nine times in ten, but another choice of orbitals often changes a share by 10 to 60% of itself, and typically moves a centre by 0.1 eV, or by 0.3 for an early metal's d and 0.7 for a metal's p."}, "notes": ["Our DFT code projects the states on free atoms' orbitals, made orthogonal by Löwdin's method, and our own script averages over energy, so counts and shares are approximate.", "A shell's centre is the mean energy of the middle 80% of its filled states, over all its element's atoms, and its marks are the means around their 10% and 90% points. Its count includes its share of the bonds, so a formally empty shell has one too.", "Energies are from the valence-band top, and states are counted down to −12 eV, or −17 for Rb 4p and S 3p. A shell may have gaps between its marks, so its centre is a mean and needn't be a level. Weight in a distant band can pull a mark far out, and the centre too.", "The shares of the highest filled and the lowest empty state are means over any states that are degenerate with them. Those within 0.3 eV can differ, since a flatter band nearby can outweigh that state.", "The rest of the states lies in shells that aren't named, such as most elements' outer s, or in no orbital, as between the atoms. Most metals' empty p shells aren't projected on, so their neighbours' counts and shares take in part of that weight.", "These states are calculated without spin–orbit coupling, which would split Rb 4p.", "The remaining notes are on the crystal's structure and ground state.", "Without a U, the gap in r²SCAN+rVV10 of a compound with moments on an open d shell can be several times too narrow.", "r²SCAN+rVV10 can choose the wrong magnetic order, or give one to a crystal that really has none."], "structure": {"cell": {"a": 7.924, "b": 12.754, "c": 10.262, "beta": 127.07}, "sites": [["Rb", "4e", 0.1121, 0.1349, 0.4853], ["Rb", "4e", 0.1441, 0.0758, 0.8886], ["Rb", "4e", 0.3725, 0.6874, 0.578], ["Fe", "4e", 0.4379, 0.0557, 0.3491], ["S", "4e", 0.1509, 0.1602, 0.196], ["S", "4e", 0.3603, 0.6096, 0.883], ["S", "4e", 0.3815, 0.5531, 0.2553]], "relaxed_in": "r²SCAN+rVV10", "starting_structure": "a calculated one from the Materials Project"}, "values": {"filled_shells": {"Rb 4p": {"electrons_per_atom": 6.0, "centre_eV": -10.68, "lower_mark_eV": -11.2, "upper_mark_eV": -10.3}, "Fe 3d": {"electrons_per_atom": 6.2, "centre_eV": -3.54, "lower_mark_eV": -4.5, "upper_mark_eV": -1.0}, "S 3p": {"electrons_per_atom": 5.1, "centre_eV": -1.59, "lower_mark_eV": -3.6, "upper_mark_eV": -0.3}}, "shares_within_0.3_eV_of_the_valence_band_top_percent": {"S 3p": 81, "Fe 3d": 14, "the rest": 5}, "shares_within_0.3_eV_of_the_conduction_band_bottom_percent": {"Fe 3d": 76, "S 3p": 18, "the rest": 6}, "shares_of_the_highest_filled_state_percent": {"S 3p": 81, "Fe 3d": 14, "the rest": 4}, "shares_of_the_lowest_empty_state_percent": {"Fe 3d": 79, "S 3p": 14, "the rest": 7}}, "ground_state": {"method": "r²SCAN+rVV10", "program": "our DFT code", "energy_above_hull_meV_per_atom": 0, "magnetic_order": "antiferromagnetic"}, "notes_on_the_results": {"notes": ["The highest energy at which Rb 4p holds most of the states is −10.15 eV, and the next band begins 5.55 eV above that."]}, "run_times": {"this_property": ["Our DFT code, r²SCAN+rVV10 single point with density of states (56 atoms, 3×3×3 k-mesh, 150-point k-mesh for the density of states, spin-polarised): 9.6 min on 16 vCPUs (AMD EPYC)."]}}